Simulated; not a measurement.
{"formula": "V3Ni", "space_group": "Pm-3n", "property": "plasma frequency and Fermi velocity", "method": {"name": "r²SCAN", "program": "The DFT code and BoltzTraP2 26.3.1", "known_error": "In our tests on 28 metals, its plasma frequencies missed the measured ones by 13% in the median and were mostly too high, most of all in the magnets Fe and FeSn, at 1.7 and 2.6 times the measured."}, "notes": ["BoltzTraP2 interpolated the bands from 838 irreducible k-points. The sums over the Fermi surface are at 300 K, without spin–orbit coupling, averaged over magnetic domains. The plasma frequency is Drude's, unscreened. All electrons are taken to have one mean free path λ, which isn't calculated. Correlations that make electrons heavier are left out.", "These are the figures of the magnetic order that is given, and can change much with that order."], "caution": "The crystal's structure or ground state is in some doubt; see the notes after the results.", "values": {"plasma_frequency_eV": 2.52, "rms_fermi_velocity_1e5_m_per_s": 1.81, "resistivity_times_mean_free_path_1e-16_ohm_m2": 17.0}, "structure": {"cell": {"a": 4.641}, "sites": [["V", "6c", 0.25, 0, 0.5], ["Ni", "2a", 0, 0, 0]], "relaxed_in": "r²SCAN", "starting_structure": "a calculated one from the Materials Project"}, "ground_state": {"method": "r²SCAN", "program": "dft", "energy_above_hull_meV_per_atom": 0, "magnetic_order": "antiferromagnetic"}, "notes_on_the_results": {"notes": ["The remaining notes are on the crystal's structure and ground state.", "DFT often gives a metal weak moments that the real one lacks, so this one's may not be real."]}, "run_times": {"this_property": ["r²SCAN single point with band energies, 6 runs (8 atoms, 864 k-points, spin-polarised): from 46 s (bands at 320 k-points) to 2.5 min (bands at 419 k-points) on 16 vCPUs, summing to 10 min.", "BoltzTraP2, band interpolation and Boltzmann transport, 3 runs (8 atoms, 16 bands): from 8 s (124 irreducible k-points) to 14 s (838 irreducible k-points) on 4 vCPUs (AMD EPYC), summing to 30 s.", "Together these used 2.7 vCPU-hours."]}}